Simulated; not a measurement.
{"formula": "Sr4HfN4", "space_group": "P-1", "property": "refractive index and optical absorption", "method": {"name": "r²SCAN by independent particles, moved to HSE06's gap, without excitons, local fields, phonons or spin–orbit coupling", "program": "dft", "known_error": "In our tests on 54 crystals with direct gaps over 1.2 eV, it missed the refractive index measured below the gap by 3% on average, while Abbe numbers were about a quarter too high, and absorption near the edge was often only half the measured."}, "notes": ["The onsets share the error of HSE06's gap. In our tests on 150 semiconductors to which it gave 1 to 4 eV, HSE06 missed the measured gap by 0.3 eV on average, and was up to about 1 eV too narrow in ionic ones.", "The remaining notes are on the crystal's structure and ground state.", "The gap in r²SCAN is typically 20 to 30% too narrow, by our tests."], "caution": "Some of these results are doubtful; see the notes after them.", "structure": {"cell": {"a": 6.469, "b": 6.451, "c": 9.62, "alpha": 79.55, "beta": 71.67, "gamma": 67.51}, "sites": [["Sr", "2i", 0.0176, 0.2711, 0.43], ["Sr", "2i", 0.0856, 0.7627, 0.1751], ["Sr", "2i", 0.2651, 0.2544, 0.0215], ["Sr", "2i", 0.4566, 0.23, 0.6092], ["Hf", "2i", 0.349, 0.7152, 0.7581], ["N", "2i", 0.1425, 0.5173, 0.8051], ["N", "2i", 0.2052, 0.969, 0.6146], ["N", "2i", 0.324, 0.4815, 0.3658], ["N", "2i", 0.3346, 0.8781, 0.9298]], "relaxed_in": "r²SCAN", "starting_structure": "a guess, made by putting other elements into a known structure and scaling its cell"}, "values": {"refractive_index_at_long_wavelengths": 2.34, "electronic_permittivity": 5.45, "refractive_index_at_589_nm": 2.54, "refractive_index_at_589_nm_by_polarisation": {"at 30° from a": 2.49, "at 56° from c": 2.52, "at 41° from b": 2.62}, "birefringence_at_long_wavelengths": 0.071, "birefringence_at_589_nm": 0.135, "abbe_number": null, "onset_of_direct_absorption_at_1_per_μm_eV": 2.49, "onset_above_band_gap_eV": 0.74, "onset_of_direct_absorption_at_10_per_μm_eV": 3.01, "direct_absorption_at_589_nm_per_μm": 0.11, "efficiency_of_an_ideal_solar_cell_0.5_μm_thick_by_direct_absorption_percent": 10.5}, "ground_state": {"method": "r²SCAN", "program": "dft", "energy_above_hull_meV_per_atom": 0, "magnetic_order": "none"}, "notes_on_the_results": {"notes": ["Every transition is moved up by 0.51 eV, which makes the least direct gap 1.88 eV, as in HSE06. The band gap in HSE06 is 1.75 eV, and without phonons nothing is absorbed between the two.", "The transition across r²SCAN's least direct gap, at Γ, is weak: its Kane energy 2|p|²/m is 0.02 eV, as a mean over polarisations. The first transition at that point whose mean Kane energy is 1 eV or more lies 1.17 eV higher.", "Direct absorption that is under 1 per μm, but can still matter in a thick piece, begins at the least direct gap of 1.88 eV.", "Some polarisation reaches 1 per μm at 2.44 eV, and at 2.69 eV all of them do, a spread of 0.25 eV. The first polarisation lies at 42° from b and the last at 43° from c, 83° apart.", "Up to 9 eV, the mean ε₂, smoothed, has peaks of 5.4 at 4.3 eV and 5.4 at 5.9 eV.", "Light of 589 nm lies above the direct gap, so the index there is the real part of a complex one, which we haven't tested and which can change fast with the wavelength. The mean index rises by 0.2769 from 656 to 486 nm, for an Abbe number of 5.6, which doesn't count, since the crystal absorbs at or near those wavelengths.", "Sunlight (AM1.5G) offers 21.1 mA/cm² above the band gap of 1.75 eV, of which a film 500 nm thick on a mirror, with no reflection at its front, absorbs 8.0 by direct transitions. With only the radiative loss of a perfect absorber with that gap, a film's efficiency would be 10.5%."]}, "run_times": {"this_property": ["HSE06 single point with band energies (18 atoms, 60 k-points, bands at 6 k-points): 36 s on 32 vCPUs (AMD EPYC).", "r²SCAN single point with independent-particle optics, 2 runs (18 atoms, 60 k-points): 17 s (1 k-point for the optics, 76 empty bands) and 4.4 min (119 empty bands) on 16 vCPUs (AMD EPYC).", "Together these used 94 vCPU-minutes."]}}